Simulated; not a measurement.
{"formula": "NaLi3NiTeO6", "space_group": "C2", "property": "effective masses", "method": {"name": "r²SCAN+U without spin–orbit coupling or phonons, as the bare bands' conductivity masses, averaged over each edge's carriers at 300 K", "program": "The DFT code and BoltzTraP2 26.3.1"}, "notes": ["A carrier's mass is the harmonic mean over directions.", "The distance to the next band is the least at one k-point, among the states within 0.1 eV of the edge.", "The masses are averaged over magnetic domains.", "The moments are held in their order, which a real crystal may have lost at 300 K. Another order, even of nearly the same energy, can halve or double a heavy mass.", "These masses can depend strongly on the U, and with the same U two codes differed by a quarter in one of our tests. Real carriers in such a crystal may hop as small polarons, which are left out.", "The remaining notes are on the crystal's structure and ground state.", "In our tests on oxides of divalent Mn or Ni, the gap in r²SCAN with a U was mostly too narrow, by up to 1.8 eV.", "r²SCAN+U can choose the wrong magnetic order, or give one to a crystal that really has none."], "caution": "Some of these results are doubtful; see the notes after them.", "values": {"electron_mass_mₑ": 0.59, "electron_masses_by_direction_mₑ": {"along [101]": 0.52, "along b": 0.6, "along [10−1]": 0.68}, "electron_density_of_states_mass_mₑ": 0.58, "effective_density_of_conduction_states_at_300_K_per_cm3": 1.1e+19, "distance_to_the_next_conduction_band_of_its_spin_eV": 0.91, "hole_mass_mₑ": 8.4, "hole_masses_by_direction_mₑ": {"at 4° from the normal to the ab plane": 5.7, "along b": 7.3, "at 4° from a": 23}, "hole_density_of_states_mass_mₑ": 10, "effective_density_of_valence_states_at_300_K_per_cm3": 8e+20, "distance_to_the_next_valence_band_of_its_spin_eV": 0.03}, "structure": {"cell": {"a": 5.292, "b": 9.154, "c": 5.177, "beta": 110.4}, "sites": [["Na", "2a", 0, 0, 0], ["Li", "2b", 0, 0.171, 0.5], ["Li", "2b", 0, 0.4958, 0.5], ["Li", "2b", 0, 0.8311, 0.5], ["Ni", "2a", 0, 0.6659, 0], ["Te", "2a", 0, 0.3325, 0], ["O", "4c", 0.2087, 0.4877, 0.2372], ["O", "4c", 0.2215, 0.3204, 0.7723], ["O", "4c", 0.2542, 0.6899, 0.764]], "relaxed_in": "r²SCAN+U (U = 2.4 eV on Ni)", "starting_structure": "a calculated one from the Open Quantum Materials Database"}, "ground_state": {"method": "r²SCAN+U", "program": "dft", "energy_above_hull_meV_per_atom": 31, "magnetic_order": "antiferromagnetic"}, "notes_on_the_results": {"notes": ["The magnetic cell is twice as large as the crystal's primitive cell. That folds the bands, so the next band can be the same one, brought from another wavevector."], "on_the_method": {"known_error": "We have no test on magnets or on bands as narrow as its holes', whose masses depend strongly on the functional and the U, and whose real carriers often hop as small polarons."}}, "run_times": {"this_property": ["r²SCAN+U single point with band energies, 5 runs (24 atoms, 168 k-points, spin-polarised): from 84 s (bands at 122 k-points) to 3.5 min (bands at 320 k-points) on 16 vCPUs (Intel Xeon), summing to 11 min.", "BoltzTraP2, band interpolation and Boltzmann transport (24 atoms, 6 bands, 595 irreducible k-points): 14 s on 4 vCPUs (AMD EPYC).", "Together these used 3.0 vCPU-hours."]}}